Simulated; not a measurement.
{"formula": "BaAl2Si2", "space_group": "I4/mmm", "property": "Bader charges", "method": {"name": "r²SCAN, with Bader's analysis of the density", "program": "our DFT code", "known_error": "In our tests on over 100 crystals, our DFT code's and VASP's mean charges of an element differed by 0.01 e in the median, and by about 0.3 e at most, in perchlorates, where our DFT code's match a calculation with all the electrons."}, "notes": ["A Bader charge is not an oxidation state: in a salt it's usually smaller, and in an alloy it also counts how the atoms share the space.", "Our own script averages the atoms' charges, and gives any maximum of the density on a bond between two like atoms of a non-metal or metalloid to those atoms.", "Electrons between the atoms, as in an electride, count as an atom's unless the density has a maximum there.", "The remaining notes are on the crystal's structure and ground state.", "A crystal with this formula and space group has been made, but this one began from another, predicted structure, and needn't have the same arrangement of atoms."], "structure": {"cell": {"a": 4.675, "c": 10.212}, "sites": [["Ba", "2a", 0, 0, 0], ["Al", "4e", 0, 0, 0.3662], ["Si", "4d", 0, 0.5, 0.25]], "relaxed_in": "r²SCAN", "starting_structure": "a calculated one from the Alexandria database"}, "values": {"mean_charges_e": {"Ba": 1.24, "Al": 0.99, "Si": -1.61}, "mean_basin_volumes_Å3": {"Ba": 25.5, "Al": 14.2, "Si": 28.9}}, "ground_state": {"method": "r²SCAN", "program": "our DFT code", "energy_above_hull_meV_per_atom": 130, "magnetic_order": "none"}, "notes_on_the_results": {"notes": ["The remaining notes are on the crystal's structure and ground state.", "The crystal lies 130 meV per atom above another structure of this formula, a measured one (COD 4308097) in space group Pnma."]}, "run_times": {"this_property": ["Our DFT code, r²SCAN single point with Bader charges (5 atoms, 864 k-points): 17 s on 4 vCPUs (Intel Xeon)."]}}